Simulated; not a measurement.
{"formula": "Sr8Mn2FeN8", "space_group": "C2/m", "property": "surface energy and work function", "of": {"face": "(1 1 0)", "termination": "Sr, with N at 0.40 Å beneath it as cut"}, "method": {"name": "r²SCAN on a slab", "program": "dft", "known_error": "In our r²SCAN tests on four faces of Fe and Ni, work functions were 0.25 to 1.0 eV too low, and Fe's mean surface energy matched measurement; other magnets' are untested."}, "notes": ["The slab was started in the crystal's magnetic order, and no other was tried at the face.", "The surface stress is rough: in our test on one face of a metal, it went from 0.8 to 1.9 N/m with the mesh and the thickness.", "The moments are sizes, for each element's outermost atoms, however deep those lie. Each is within a sphere whose radius is about 0.4 of its atom's shortest bond, so a change in that bond at the face changes the value by that alone.", "The cut breaks 14.2 Sr–N (2.66 to 2.77 Å) bonds per nm², for the two new faces together.", "The slab is bare and stoichiometric. A learned potential (PET-OMat) chose its cut and starting positions, from which r²SCAN relaxed it. A reconstruction may have been missed, and no other thickness was tried.", "The remaining notes are on the crystal's structure and ground state.", "r²SCAN can give a metal moments that are too large, or that the real one lacks, and can choose the wrong order."], "caution": "The crystal's structure or ground state is in some doubt; see the notes after the results.", "values": {"surface_energy_J_per_m2": 0.8, "work_function_eV": 2.15, "tensile_surface_stress_averaged_over_directions_N_per_m": 0.1, "outer_atoms_move_out_from_slab_middle_A": {"Sr": -0.09}, "moment_within_spheres_of_topmost_atoms_μB": {"Mn": 0.3, "Fe": 2.41}, "their_moment_within_spheres_in_the_crystal_μB": {"Mn": 1.21, "Fe": 2.5}}, "structure": {"cell": {"a": 18.745, "b": 5.308, "c": 7.527, "beta": 106.21}, "sites": [["Sr", "4i", 0.0964, 0, 0.4667], ["Sr", "4i", 0.1667, 0, 0.9667], ["Sr", "4i", 0.3008, 0, 0.6929], ["Sr", "4i", 0.472, 0, 0.2446], ["Mn", "4i", 0.3122, 0, 0.2929], ["Fe", "2a", 0, 0, 0], ["N", "4i", 0.0251, 0, 0.7825], ["N", "4i", 0.2247, 0, 0.3289], ["N", "4i", 0.3225, 0, 0.075], ["N", "4i", 0.3923, 0, 0.4864]], "relaxed_in": "r²SCAN", "starting_structure": "a calculated one from the Materials Project", "slab": {"atoms": 57, "thickness_A": 15.3, "surface_cell": {"a": 7.53, "b": 9.74, "gamma": 105.6}}}, "ground_state": {"method": "r²SCAN", "program": "dft", "energy_above_hull_meV_per_atom": 0, "magnetic_order": "ferrimagnetic", "kind_of_order_is_decided_in_this_method": false}, "notes_on_the_results": {"notes": ["The remaining notes are on the crystal's structure and ground state.", "The magnetic order is undecided, since the lowest states are too close to rank with confidence.", "Without a U, r²SCAN may turn an insulating nitride with moments into a metal: in our tests HSE06 opened a gap of over 0.3 eV in 12 of 40 such metals."]}, "run_times": {"this_property": ["The learned potential PET-OMat, first guess at the structure, which DFT may not use (19 atoms): 11 s on 4 vCPUs (AMD EPYC).", "The learned potential PET-OMat, screening and relaxations of candidate slabs, 4 runs (at most 96 atoms): from 50 s (1 face) to 6.3 min (13 faces) on 16 vCPUs (AMD EPYC), summing to 10 min.", "r²SCAN relaxation in a fixed cell, 4 runs (spin-polarised, cell with vacuum): from 4.0 min (38 atoms, 35 k-points, 7 steps) to 14 min (76 atoms, 20 k-points, 12 steps) on 16 vCPUs (AMD EPYC), summing to 28 min.", "r²SCAN single point, 7 runs (spin-polarised): from 2.4 min (19 atoms, 624 k-points) to 5.0 min (38 atoms, 88 k-points, cell with vacuum) on 16 vCPUs (AMD EPYC), summing to 29 min.", "r²SCAN single point (76 atoms, 48 k-points, spin-polarised, cell with vacuum): 9.7 min on 32 vCPUs (AMD EPYC).", "Together these used 23 vCPU-hours.", "These runs were for 4 cuts of its faces together."]}}